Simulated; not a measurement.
{"formula": "InGa3O6", "space_group": "P-1", "property": "thermal expansion", "method": {"name": "the quasi-harmonic approximation to first order (Grüneisen's relation), by finite displacements in r²SCAN", "program": "The DFT code for the forces and stresses, with our own scripts for the phonons and their sums", "known_error": "In our test of r²SCAN on 31 insulators without moments, mostly simple and all bonded in three dimensions, the mean coefficient near 300 K was typically 9% from the measured one, and nine in ten were within 20%, while the seven whose axes were compared, all uniaxial, were typically 1 × 10⁻⁶/K off along an axis and 4 at worst, which a crystal that expands more may exceed."}, "notes": ["The phonons are frozen waves at 4 special wavevectors, in supercells of up to 40 atoms, with the crystal pulled and pushed by up to 0.8%.", "The modes and the stiffness are kept as at 0 K, so above 300 K a real crystal's coefficient usually rises further than these do.", "The full quasi-harmonic approximation, which lets the crystal soften as it swells and here, as a simplification, takes each frequency as a straight line in the strain, tends to overshoot in insulators.", "The listed modes are at the volume of 0 K, and their Grüneisen parameters are for pressure from all sides. A single mode's is less sure than a group's, above all at a low frequency.", "Left out are defects, melting and other changes of phase, and any anharmonicity beyond the modes' shift with strain.", "A mean coefficient is over the directions, and at one temperature unless a range is named. The bulk moduli are Reuss's bound. Those at 0 and 300 K are the static lattice's at those temperatures' volumes, so they have only the softening that comes from swelling. The modes are grouped by frequency, and their Grüneisen parameters are weighted by heat capacity. Those, the thermal pressures and any compliances are at the volume of 0 K with zero-point motion, and the mean coefficient is the thermal pressure over three times the modulus there.", "Wavevectors q are in the reciprocal axes of the conventional cell.", "The remaining notes are on the crystal's structure and ground state.", "The gap in r²SCAN is typically 20 to 30% too narrow, by our tests."], "structure": {"cell": {"a": 6.289, "b": 6.498, "c": 6.677, "alpha": 72, "beta": 61.95, "gamma": 75.79}, "sites": [["In", "2i", 0.0768, 0.3118, 0.195], ["Ga", "2i", 0.1081, 0.1729, 0.7089], ["Ga", "2i", 0.4052, 0.8117, 0.2941], ["Ga", "2i", 0.4222, 0.6883, 0.8169], ["O", "2i", 0.0628, 0.6664, 0.0614], ["O", "2i", 0.1295, 0.9665, 0.2635], ["O", "2i", 0.2392, 0.3233, 0.4042], ["O", "2i", 0.3013, 0.6778, 0.6035], ["O", "2i", 0.3683, 0.0101, 0.7688], ["O", "2i", 0.4555, 0.3527, 0.9321]], "relaxed_in": "r²SCAN", "starting_structure": "an ordered model of a disordered alloy, made by putting other elements into a structure from the Materials Project or the Crystallography Open Database and relaxing it with the learned potential PET-OMat"}, "values": {"mean_linear_expansion_at_300_K_1e-6_per_K": 5.0, "expansion_by_axis_at_300_K_1e-6_per_K": {"a": 4.8, "b": 5.0, "c": 5.5}, "principal_expansions_at_300_K_1e-6_per_K": [4.4, 5.2, 5.5], "mean_linear_expansion_by_temperature_1e-6_per_K": {"100 K": 1.3, "200 K": 3.6, "300 K": 5.0, "400 K": 5.8, "500 K": 6.3, "700 K": 6.7, "1000 K": 7.0, "1300 K": 7.1}, "mean_linear_expansion_from_300_to_1000_K_1e-6_per_K": 6.5, "fully_quasi_harmonic_expansion_at_300_K_1e-6_per_K": 5.1, "mean_gruneisen_parameter_at_300_K": 0.88, "mean_frequency_by_third_of_the_modes_cm-1": {"lowest": 157, "middle": 339, "highest": 624}, "gruneisen_parameter_by_third_of_the_modes": {"lowest": 0.5, "middle": 1.1, "highest": 1.3}, "part_of_mean_expansion_by_third_of_the_modes_1e-6_per_K": {"lowest": 1.1, "middle": 2.3, "highest": 1.6}, "thermal_pressure_at_300_K_MPa_per_K": 2.4, "zero_point_swelling_percent_of_volume": 0.68, "volume_at_300_K_Å3_per_atom": 11.47, "density_at_300_K_g_per_cm3": 6.08, "static_bulk_modulus_GPa": 163, "bulk_modulus_at_0_K_GPa": 159, "bulk_modulus_at_300_K_GPa": 158, "heat_capacity_at_constant_pressure_at_300_K_J_per_K_mol_atoms": 18.8, "specific_heat_at_300_K_J_per_g_K": 0.448, "calculated_wavevectors": [{"at": "q = (0, 0, 1/2)", "percent_of_zone": 25.0, "modes_as_cm-1_and_gruneisen_parameter": [[63, -1.8], [77, 2.3], [91, 0.1], [101, 0.1], [115, 0.0], [122, -0.2], [130, 0.6], [137, 0.1], [141, 0.7], [143, -0.1], [154, 0.4], [157, 1.2], [158, 0.8], [176, 0.97], [176, 1.18], [195, -0.44], [202, 0.46], [217, 0.24], [219, 0.51], [241, 1.07], [246, 0.3], [255, 1.72], [260, 2.23], [290, 1.23], [299, 0.86], [309, 1.03], [311, 1.23], [317, 1.19], [322, 0.56], [322, 1.25], [337, 0.0], [343, 1.08], [350, 1.57], [371, 1.38], [376, 1.28], [391, 1.41], [415, 1.55], [443, 1.08], [444, 1.46], [455, 1.15], [464, 1.13], [470, 1.12], [523, 1.41], [568, 1.51], [572, 1.47], [585, 1.39], [585, 1.46], [594, 1.69], [599, 1.45], [613, 1.1], [621, 1.11], [626, 1.24], [655, 1.13], [667, 1.5], [675, 1.14], [685, 1.37], [711, 0.99], [720, 1.06], [725, 0.96], [783, 0.98]]}, {"at": "q = (0, 1/2, 1/2)", "percent_of_zone": 25.0, "modes_as_cm-1_and_gruneisen_parameter": [[71, 1.0], [80, -0.1], [109, -0.2], [113, 0.3], [119, 0.1], [123, 0.9], [126, 0.0], [133, 0.8], [134, 0.5], [142, -0.1], [150, 0.5], [156, 0.7], [159, 1.1], [179, 0.74], [188, 1.74], [202, 0.41], [202, -0.34], [218, 0.82], [222, 1.52], [239, 0.7], [242, 0.91], [247, 0.43], [253, 1.29], [287, 0.94], [292, 0.8], [308, 1.08], [312, 1.2], [316, 1.01], [323, 0.3], [325, 1.31], [332, 1.27], [350, 0.86], [355, 1.08], [363, 1.5], [377, 1.38], [387, 1.3], [408, 1.36], [432, 1.56], [453, 1.32], [455, 0.97], [466, 1.13], [468, 1.14], [522, 1.4], [567, 1.52], [568, 1.33], [574, 1.7], [590, 1.36], [590, 1.7], [601, 1.45], [613, 1.11], [621, 1.1], [625, 1.25], [655, 1.14], [674, 1.19], [676, 1.38], [688, 1.34], [719, 1.01], [722, 0.95], [726, 1.01], [764, 1.09]]}, {"at": "q = (1/2, 0, 1/2)", "percent_of_zone": 25.0, "modes_as_cm-1_and_gruneisen_parameter": [[82, -0.8], [88, -0.3], [95, -0.4], [110, 0.2], [114, -0.4], [117, 1.0], [130, 0.2], [134, 0.7], [150, 0.2], [150, 0.3], [171, 1.29], [172, 0.8], [183, 1.13], [194, 0.22], [208, -0.04], [211, 0.59], [215, 0.03], [218, 0.82], [224, 0.29], [241, 0.7], [241, 0.34], [252, 0.77], [262, 1.12], [267, 1.4], [272, 1.19], [283, 1.45], [299, 1.15], [299, 0.99], [314, 0.94], [321, 1.0], [341, 1.03], [351, 1.36], [365, 1.69], [381, 1.16], [391, 1.5], [398, 1.37], [408, 1.31], [424, 1.12], [428, 1.33], [430, 1.03], [492, 1.25], [518, 1.25], [543, 1.25], [547, 1.83], [562, 1.39], [565, 1.49], [573, 1.07], [583, 1.55], [605, 1.6], [621, 1.4], [633, 1.18], [635, 1.38], [657, 1.19], [676, 1.11], [681, 1.13], [697, 1.18], [711, 1.14], [726, 1.08], [737, 0.89], [751, 1.0]]}, {"at": "q = (1/2, 1/2, 1/2)", "percent_of_zone": 25.0, "modes_as_cm-1_and_gruneisen_parameter": [[95, -0.6], [101, 1.2], [108, 0.3], [111, 0.4], [118, 0.2], [134, 1.5], [142, 0.2], [146, 0.9], [147, 0.7], [161, 0.6], [167, 0.5], [174, 0.82], [179, 0.83], [197, 0.76], [200, -0.09], [203, 0.91], [213, 0.75], [221, 0.52], [233, 0.44], [236, 0.69], [248, 0.2], [253, 0.71], [254, 0.91], [263, 0.7], [271, 1.54], [272, 0.91], [297, 1.2], [299, 1.46], [318, 1.71], [321, 1.69], [335, 0.57], [343, 0.27], [367, 1.24], [371, 1.51], [378, 1.26], [390, 1.11], [413, 1.46], [430, 1.07], [434, 1.49], [443, 1.17], [489, 1.3], [513, 1.22], [515, 1.43], [548, 1.53], [564, 1.4], [568, 1.14], [576, 1.72], [589, 1.52], [620, 1.31], [627, 1.23], [637, 1.4], [637, 1.37], [650, 1.3], [661, 1.17], [695, 1.1], [711, 1.01], [712, 1.03], [720, 1.13], [735, 1.03], [736, 1.01]]}]}, "ground_state": {"method": "r²SCAN", "program": "dft", "energy_above_hull_meV_per_atom": 12, "magnetic_order": "none"}, "notes_on_the_results": {"notes": ["As a check, a set that samples the zone more coarsely (one special wavevector, in a supercell of 40 atoms) gives a mean coefficient of 5.0 × 10⁻⁶/K and a mean Grüneisen parameter of 0.88. In one direction the two sets' coefficients differ by up to 1.2 × 10⁻⁶/K. Both sets were chosen from the lattice alone, since none of the learned potentials could guide the choice.", "In the coarser set of wavevectors, the Grüneisen parameters of the groups of modes differ by up to 0.04, and their mean frequencies by up to 4%.", "Modes with a negative Grüneisen parameter cancel 3% of what the rest adds to the mean coefficient. In the coarser set that share is 6%.", "In so low a symmetry the expansion's principal directions needn't be the cell's axes. That of the lowest coefficient lies at 37° to a, 58° to b and 89° to c, and that of the highest at 58° to a, 84° to b and 13° to c. At the rate that holds at 300 K, α changes by 0.00°, β changes by −0.02° and γ changes by +0.03° for each 1000 K.", "In DFT the crystal has no imaginary mode at the wavevectors that were calculated for these numbers, at the volume that it has at rest. It is stable throughout the zone in the learned potentials PET-OMAD, PET-MAD and PET-OMat, on structures that the potentials relaxed and DFT didn't.", "A separate calculation of its harmonic spectrum, by frozen waves, found no imaginary mode at its own wavevectors."]}, "run_times": {"this_property": ["The learned potential PET-OMAD, relaxation, and quasi-harmonic phonons in supercells (20-atom unit cell): 3.8 min on 16 vCPUs (AMD EPYC).", "The learned potential PET-MAD, relaxation, and quasi-harmonic phonons in supercells (20-atom unit cell): 4.0 min on 16 vCPUs (AMD EPYC).", "The learned potential PET-OMat, relaxation, and quasi-harmonic phonons in supercells (20-atom unit cell): 3.3 min on 16 vCPUs (AMD EPYC).", "r²SCAN single point, 1558 runs: from 7 s (20 atoms, 120 k-points) to 43 s (40 atoms, 48 k-points) on 16 vCPUs, summing to 9.9 h.", "Together these used 162 vCPU-hours."]}}